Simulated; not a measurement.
{"formula": "CaAu3Ga", "space_group": "Pa-3", "property": "dilute substitutional solute", "of": {"solute": "Sn"}, "method": {"name": "r²SCAN supercell, relaxed in a fixed cell and corrected for its strain", "program": "dft", "known_error": "In pure non-magnetic metals, plain r²SCAN missed 22 measured heats of solution by 0.13 eV on average and up to 0.5, 32 changes of volume by 0.6 Å³ and up to 3.8, with transition metals' the worst, and 18 bindings with a vacancy by 0.07 eV and up to 0.2, and all three heats at saturation were 0.3 to 0.7 eV too high; no compound was checked."}, "notes": ["One atom of Sn took the place of one of Ga or Ca or Au in a supercell of 80 atoms that repeats every 13.0 Å, and the atoms were relaxed in the fixed cell. Each of three unlike sites was calculated.", "The values leave out spin–orbit coupling."], "values": {"replaces": "Ga", "heat_of_solution_from_its_element_eV": -0.09, "chemical_potential_of_the_replaced_atom_for_that_heat_from_its_element_eV": -0.59, "heat_of_solution_at_saturation_eV": 0.12, "change_of_volume_Å3_per_solute_atom": 4.4}, "structure": {"cell": {"a": 9.196}, "sites": [["Ca", "8c", 0.1103, 0.1103, 0.1103], ["Au", "24d", 0.0711, 0.737, 0.1327], ["Ga", "8c", 0.384, 0.384, 0.384]], "relaxed_in": "r²SCAN", "starting_structure": "a measured one from the Crystallography Open Database"}, "ground_state": {"method": "r²SCAN", "program": "dft", "energy_above_hull_meV_per_atom": 0, "magnetic_order": "none"}, "notes_on_the_results": {"notes": ["Its heat of solution on Ga is −0.09 eV, counted from grey Sn (space group Fd-3m), so dissolving it gives off heat. That is for the growth of the host that favours the solute most, with a chemical potential, counted from the element at 0 K, of −0.59 eV for Ga, in equilibrium with solid CaAu₂ from the Materials Project and solid Ca₂Au₇ (structure by analogy). The heat would be −0.01 eV on Ca and 0.46 eV on Au, in the growth that favours each. So those differences needn't be site preferences. The Sn prefers the site of Ga to that of Ca by 0.66 eV where the host is grown poorest in Ga, the site of Ca to that of Ga by 0.05 eV where it is poorest in Ca, and the site of Ga to that of Au by 0.39 eV where it is poorest in Au. At saturation the heat on Ga is 0.12 eV, with chemical potentials, counted from the elements at 0 K, of −0.16 eV for Sn and −0.55 eV for Ga, in equilibrium with solid AuSn from the Materials Project, solid Ca₂Au₇ (structure by analogy) and solid Ca₄Au₁₀Sn₃ (structure by analogy). That heat depends on how stable solid Ca₂Au₇ and solid Ca₄Au₁₀Sn₃ really are, for which only a predicted structure was used. The higher the heat at saturation, the less dissolves. r²SCAN puts grey tin about 0.1 eV too low beside the metal, which raises a heat that is counted from it.", "With the Sn on Ga, relaxing moves the nearest atoms: 6 Au by between 0.01 Å inwards and 0.20 Å outwards. The Sn ends 0.32 Å off the site, and as nearest neighbours has 6 Au at 2.69 to 2.94 Å. By the cell's stress and the host's bulk modulus, each atom of Sn would swell the crystal by 4.4 Å³, or 23% of a mean atom's volume. The solute is set against the supercell relaxed without it, which lies 0.04 eV above the undistorted crystal. This state has no moments, and no run started with one on the solute.", "On Ca the Sn would change the volume by −0.9 Å³, and has 12 Au at 2.97 to 3.70 Å, 3 Ga at 3.32 Å and 1 Ca at 3.49 Å. On Au it would change the volume by +3.2 Å³, and has 6 Au at 2.78 to 3.37 Å, 2 Ga at 2.89 to 3.27 Å and 2 Ca at 3.16 Å.", "No site between the atoms was calculated. Each cell was relaxed again after the Sn had been pushed 0.3 Å off its place, so that no symmetry could hold it. That gained no more than 0.02 eV. A lower form may still have been missed. Zero-point motion and the entropy of vibrations are left out."]}, "run_times": {"this_property": ["Choice of a supercell: 1 s on 16 vCPUs (AMD EPYC).", "r²SCAN single point, 9 runs: from 27 s (40 atoms, 250 k-points) to 23 min (80 atoms, 5×5×5 k-mesh) on 16 vCPUs, summing to 67 min.", "r²SCAN relaxation in a fixed cell, 9 runs (80 atoms, 2×2×2 k-mesh): from 35 s to 3.5 min (both of those: 5 steps) on 16 vCPUs, summing to 16 min.", "Together these used 22 vCPU-hours.", "Its runs, timed or not, include those on the perfect crystal, but not any shared ones behind its elements' energies and its competing phases."]}}